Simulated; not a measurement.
{"formula": "AgAl(SeO4)2", "space_group": "P-3", "property": "orbital make-up of the electronic states", "method": {"name": "r²SCAN, with Löwdin's projections of the states", "program": "our DFT code", "known_error": "In our tests on 61 crystals, our DFT code and VASP agreed within 0.05 eV on a centre and 1 point on a share nine times in ten, but another choice of orbitals often changes a share by 10 to 60% of itself, and typically moves a centre by 0.1 eV, or by 0.3 for an early metal's d and 0.7 for a metal's p."}, "notes": ["Our DFT code projects the states on free atoms' orbitals, made orthogonal by Löwdin's method, and our own script averages over energy, so counts and shares are approximate.", "A shell's centre is the mean energy of the middle 80% of its filled states, over all its element's atoms, and its marks are the means around their 10% and 90% points. Its count includes its share of the bonds, so a formally empty shell has one too.", "Energies are from the valence-band top, and states are counted down to −12 eV. A shell may have gaps between its marks, so its centre is a mean and needn't be a level. Weight in a distant band can pull a mark far out, and the centre too.", "The shares of the highest filled and the lowest empty state are means over any states that are degenerate with them. Those within 0.3 eV can differ, since a flatter band nearby can outweigh that state.", "These states are calculated without spin–orbit coupling, which would split Se 4p.", "The remaining notes are on the crystal's structure and ground state.", "r²SCAN puts Cu's and Ag's filled d levels too high, so such a compound's gap is typically 0.8 to 1.5 eV too narrow, and can close."], "caution": "Some of these results are doubtful; see the notes after them.", "structure": {"cell": {"a": 4.87, "c": 7.321}, "sites": [["Ag", "1a", 0, 0, 0], ["Al", "1b", 0, 0, 0.5], ["Se", "2d", "1/3", "2/3", 0.2712], ["O", "2d", "1/3", "2/3", 0.0506], ["O", "6g", 0.0363, 0.3267, 0.3452]], "relaxed_in": "r²SCAN", "starting_structure": "a calculated one from the Alexandria database"}, "values": {"filled_shells": {"Ag 4d": {"electrons_per_atom": 10.0, "centre_eV": -0.65, "lower_mark_eV": -1.9, "upper_mark_eV": -0.1}, "Al 3p": {"electrons_per_atom": 0.7, "centre_eV": -6.29, "lower_mark_eV": -10.5, "upper_mark_eV": -2.8}, "Se 4p": {"electrons_per_atom": 1.4, "centre_eV": -6.17, "lower_mark_eV": -7.6, "upper_mark_eV": -3.5}, "O 2p": {"electrons_per_atom": 4.9, "centre_eV": -3.02, "lower_mark_eV": -7.2, "upper_mark_eV": -0.9}}, "shares_within_0.3_eV_of_the_valence_band_top_percent": {"Ag 4d": 63, "O 2p": 36, "Se 4p": 1, "the rest": 1}, "shares_within_0.3_eV_of_the_conduction_band_bottom_percent": {"O 2p": 20, "Al 3p": 1, "the rest": 79}, "shares_of_the_highest_filled_state_percent": {"Ag 4d": 55, "O 2p": 43, "Se 4p": 1, "the rest": 1}, "shares_of_the_lowest_empty_state_percent": {"O 2p": 17, "the rest": 83}}, "ground_state": {"method": "r²SCAN", "program": "our DFT code", "energy_above_hull_meV_per_atom": 16, "magnetic_order": "none"}, "notes_on_the_results": {"notes": ["What a shell has below the lowest energy that is counted, as in the 2s bands of N, O and F, is left out, so its count can be short. That limit may run through a band here, so the marks and centres of Al 3p may depend on it.", "The rest of the states lies in shells that aren't named, such as most elements' outer s, or in no orbital, as between the atoms. At the conduction-band bottom it is so large that the named shells are a poor description. Most metals' empty p shells aren't projected on, so their neighbours' counts and shares take in part of that weight.", "The remaining notes are on the crystal's structure and ground state.", "Another structure of this formula, one built by analogy with a form of TlAlSe₂O₈, in space group C2/m, lies 16 meV per atom below the crystal."]}, "run_times": {"this_property": ["Our DFT code, r²SCAN single point with density of states (12 atoms, 144 k-points, 1,352-point k-mesh for the density of states): 13 s on 16 vCPUs (AMD EPYC)."]}}